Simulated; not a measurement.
{"formula": "AcNiF6", "space_group": "C2/m", "property": "orbital make-up of the electronic states", "method": {"name": "r²SCAN+U (U = 2.4 eV on Ni), with Löwdin's projections of the states", "program": "our DFT code", "known_error": "In our tests on eleven compounds of Cr to Ni, VASP's U, which acts on other orbitals than our DFT code's, gave the d states 1 to 9 points more of the valence edge, in one made the lowest empty state another band's, and moved the d states' centre up by up to 0.4 eV and the anion's p down by up to 0.6 in the five where those were compared, while another choice of orbitals often changes a share by 10 to 60% of itself."}, "notes": ["Our DFT code projects the states on free atoms' orbitals, made orthogonal by Löwdin's method, and our own script averages over energy, so counts and shares are approximate.", "A shell's centre is the mean energy of the middle 80% of its filled states, over all its element's atoms, and its marks are the means around their 10% and 90% points. Its count includes its share of the bonds, so a formally empty shell has one too.", "What a shell has below the lowest energy that is counted, as in the 2s bands of N, O and F, is left out, so its count can be short.", "Energies are from the valence-band top, and states are counted down to −12 eV. A shell may have gaps between its marks, so its centre is a mean and needn't be a level. Weight in a distant band can pull a mark far out, and the centre too.", "The U lowers the filled states of the shell that it acts on and raises the empty ones, so these figures depend on its size.", "The shares of the highest filled and the lowest empty state are means over any states that are degenerate with them. Those within 0.3 eV can differ, since a flatter band nearby can outweigh that state.", "The rest of the states lies in shells that aren't named, such as most elements' outer s, or in no orbital, as between the atoms. Most metals' empty p shells aren't projected on, so their neighbours' counts and shares take in part of that weight.", "The d shell of Ac is wide enough to take in part of the neighbours' states, so its weight in the filled states can be too high.", "The f shell of Ac is empty in the free atom, so its count is mixed in from other states, and its weight in the filled states depends much on the projection.", "The values leave out spin–orbit coupling.", "The remaining notes are on the crystal's structure and ground state.", "In our tests on five chlorides and bromides, the gap in r²SCAN with a U was up to 1.5 eV too narrow. We have tested no fluoride, whose gap may be several eV too narrow.", "r²SCAN+U can choose the wrong magnetic order, or give one to a crystal that really has none.", "With a U, an order of the d orbitals can distort a crystal far more than it really does."], "caution": "The crystal's structure or ground state is in some doubt; see the notes after the results.", "values": {"filled_shells": {"Ni 3d": {"electrons_per_atom": 7.9, "centre_eV": -3.42, "lower_mark_eV": -5.5, "upper_mark_eV": -1.1}, "Ac 6d": {"electrons_per_atom": 0.8, "centre_eV": -3.55, "lower_mark_eV": -5.4, "upper_mark_eV": -2.0}, "Ac 5f": {"electrons_per_atom": 0.3, "centre_eV": -3.18, "lower_mark_eV": -5.2, "upper_mark_eV": -1.7}, "F 2p": {"electrons_per_atom": 5.5, "centre_eV": -2.87, "lower_mark_eV": -5.0, "upper_mark_eV": -1.3}}, "shares_within_0.3_eV_of_the_valence_band_top_percent": {"F 2p": 65, "Ni 3d": 33, "Ac 6d": 1, "Ac 5f": 1, "the rest": 2}, "shares_within_0.3_eV_of_the_conduction_band_bottom_percent": {"Ni 3d": 55, "F 2p": 40, "Ac 6d": 1, "the rest": 3}, "shares_of_the_highest_filled_state_percent": {"F 2p": 66, "Ni 3d": 31, "Ac 5f": 1, "the rest": 2}, "shares_of_the_lowest_empty_state_percent": {"Ni 3d": 59, "F 2p": 35, "Ac 6d": 3, "the rest": 3}, "other_spins_edge_below_the_valence_band_top_eV": 0.91, "other_spins_edge_above_the_conduction_band_bottom_eV": 1.48, "top_and_bottom_have_opposite_spins": false}, "structure": {"cell": {"a": 5.969, "b": 7.012, "c": 4.939, "beta": 102.94}, "sites": [["Ni", "2a", 0, 0, 0], ["Ac", "2d", 0, 0.5, 0.5], ["F", "4i", 0.2841, 0, 0.9457], ["F", "8j", 0.1084, 0.1817, 0.2872]], "relaxed_in": "r²SCAN+U (U = 2.4 eV on Ni)", "starting_structure": "a calculated one from the Open Quantum Materials Database"}, "ground_state": {"method": "r²SCAN+U", "program": "our DFT code", "energy_above_hull_meV_per_atom": 0, "magnetic_order": "ferromagnetic", "kind_of_order_is_decided_in_this_method": false}, "notes_on_the_results": {"notes": ["The remaining notes are on the crystal's structure and ground state.", "The crystal's relaxation began in space group R-3m with 8 atoms in the primitive cell, and didn't keep that symmetry.", "The magnetic order is undecided, since the lowest states are too close to rank with confidence.", "The electrons with a U may settle in several states, and this is the lowest that a search found in this cell."]}, "run_times": {"this_property": ["Our DFT code, r²SCAN+U single point with density of states (8 atoms, 294 k-points, 2,028-point k-mesh for the density of states, spin-polarised): 27 s on 16 vCPUs (AMD EPYC)."]}}